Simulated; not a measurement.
{"formula": "Ba2Zn2Ge", "space_group": "C2/m", "property": "electric field gradients and quadrupole couplings", "method": {"name": "r²SCAN", "program": "dft", "known_error": "In our tests on 74 crystals, none a known magnet or with a U, 83 quadrupole couplings lay typically 10% from the measured ones, but small ones can be far off, and in four salts with nearly degenerate d orbitals Fe's Mössbauer splittings were mostly 1.6 to 3 times too large."}, "notes": ["The gradients are for atoms at rest. Vzz is the tensor's principal value of largest size. A coupling is the size of eQVzz/h, for the isotope's tabulated quadrupole moment Q (Stone, IAEA, INDC(NDS)-0833, 2021). A site's number counts its element's sites in the structure's order.", "The gradients are those of the magnetic state, whose order, uneven filling of the orbitals or slight distortion can give a site a gradient or an asymmetry that the structure's symmetry forbids. Where it makes a site's atoms differ, the largest is given. An NQR line leaves out the hyperfine field of that order, which would split it."], "caution": "Some of these results are doubtful; see the notes after them.", "values": {"sites": {"Ba1": {"Vzz_1e21_V_per_m2": 6.94, "asymmetry": 0.88, "isotope": "137Ba", "quadrupole_coupling_size_MHz": 39.6, "highest_NQR_line_MHz": 22.2}, "Ba2": {"Vzz_1e21_V_per_m2": -8.4, "asymmetry": 0.51, "isotope": "137Ba", "quadrupole_coupling_size_MHz": 48.0, "highest_NQR_line_MHz": 25.0}, "Zn1": {"Vzz_1e21_V_per_m2": 10.3, "asymmetry": 0.09, "Vzz_axis": "at 89° to its shortest bond (to Ge)", "isotope": "67Zn", "quadrupole_coupling_size_MHz": 30.5, "highest_NQR_line_MHz": 9.14}, "Zn2": {"Vzz_1e21_V_per_m2": -8.19, "asymmetry": 0.34, "Vzz_axis": "towards a neighbouring Ge", "isotope": "67Zn", "quadrupole_coupling_size_MHz": 24.2, "highest_NQR_line_MHz": 7.09}, "Ge": {"Vzz_1e21_V_per_m2": -2.56, "asymmetry": 0.78, "isotope": "73Ge", "quadrupole_coupling_size_MHz": 12.2, "highest_NQR_line_MHz": 1.92}}}, "structure": {"cell": {"a": 12.467, "b": 4.414, "c": 12.209, "beta": 112.71}, "sites": [["Ba", "4i", 0.0958, 0, 0.3957], ["Ba", "4i", 0.3029, 0, 0.869], ["Zn", "4i", 0.0343, 0, 0.9097], ["Zn", "4i", 0.3751, 0, 0.3623], ["Ge", "4i", 0.4317, 0, 0.1785]], "relaxed_in": "r²SCAN", "starting_structure": "a calculated one from the Alexandria database"}, "ground_state": {"method": "r²SCAN", "program": "dft", "energy_above_hull_meV_per_atom": 75, "magnetic_order": "ferromagnetic", "kind_of_order_is_decided_in_this_method": false}, "notes_on_the_results": {"notes": ["At Ba1, Ba2 and Ge, a coarser mesh of k-points may change the gradient by up to a quarter, or by 0.04 × 10²¹ V/m² where it is small.", "Where the asymmetry is near 1, Vzz's sign and axis say little.", "The remaining notes are on the crystal's structure and ground state.", "The magnetic order is undecided, since a rougher run with opposed spins, which are slight within the atomic spheres, ended near or below parallel spins and wasn't followed up. DFT often gives a metal weak moments that the real one lacks, so this one's may not be real."]}, "run_times": {"this_property": ["r²SCAN single point with electric field gradients, 2 runs (10 atoms, spin-polarised): 92 s (675 k-points) and 2.4 min (1,458 k-points) on 16 vCPUs (AMD EPYC)."]}}